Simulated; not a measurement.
{"material": "amorphous SiO₂/largely crystalline HfO₂ with an oxide layer of 50% Nb and 50% Zr, at 10.9×10¹⁴ cations/cm²", "family": "thinner and thicker dipole layers between amorphous silica and largely crystalline hafnia", "design": {"dopant": "Zr", "codopant": "Nb", "share": 50, "cations": 12}, "added_cations_1e14_per_cm2": {"Nb": 5.44, "Zr": 5.44}, "method": "Learned potentials made this structure. NEP89 quenched the two films, and PET-MAD relaxed them, and then, with every mass set to 25 u, melted the middle of the stack at 5000 K, held it at 3200 K for 4.5 ps, cooled it to 1400 K in 9 ps and then to 100 K, and relaxed it. r²SCAN at 500 eV (PAW, Γ point, dipole correction) then relaxed it for up to 12 steps, towards 0.12 eV/Å. Atoms tagged 0 stayed where the potentials put them, and those tagged 2 moved as one body. The undoped stacks' and crystalline oxides' values were calculated beforehand in the DFT code, with the same PAW files. A threshold shift is the vacuum step of a blank, which is the same stack with a layer of HfO₂, less this stack's. The blank's layer has as many cations as this one. What HSE06 adds to the blank is taken from a blank with eight. No cell was tested for whether bonds still join the silica to the hafnia.", "check_against_measurements": "At this dose the method failed its check. With La, Al and Y, mean shifts from the blank were 0.37 V off, where predicting no shift gives 0.29, though the three came out in the measured order. From the stack with no layer, which wasn't the check's zero, they were 0.20 V off. The measured values were interpolated or scaled from other doses, and the other elements and quantities are unchecked at this one. No measured shift was compared for Nb. No measured shift was compared for Zr.", "limits": "There is no silicon channel, gate metal or fixed charge, and the layer was put at the interface by hand. The potentials have no explicit long-range electrostatics. PET-MAD's energies favour large dipoles more than r²SCAN's do, so it probably exaggerates differences between layers. The slab's free faces can set its gap. The melt's height is fixed by an assumed volume for each oxide, which the added thickness mostly repeats.", "note": "This is one small glass. Its step scatters from glass to glass by 0.6 to 1.2 V, depending on the layer, so only the mean of many is a prediction. A state's shares are as the DFT code divides it among the atoms, and another division would give other shares.", "zero_of_the_shifts": "The blank only adds HfO₂ to HfO₂, which should shift nothing, yet its vacuum step lies 0.41 ± 0.05 V from that of the stack with no layer, for an unknown cause. So the zero of these shifts is unsure by about that much, and those from the blank were mostly more negative than the measured ones. This layer's mean shift is negative from the blank and positive from the stack with no layer, so the calculation doesn't show which way it moves a threshold.", "threshold_shift_of_all_cells_V": {"mean": -0.252, "standard_error": 0.07, "cells": 127, "mean_from_the_stack_with_no_layer": 0.148}, "r2SCAN": {"vacuum_step_hafnia_less_silica_eV": -0.192, "slab_gap_eV": 2.251, "highest_filled_state_shares": {"O": 0.96, "Si": 0.0, "Hf": 0.04, "Nb": 0.0, "Zr": 0.0}, "lowest_empty_state_shares": {"O": 0.32, "Si": 0.0, "Hf": 0.02, "Nb": 0.64, "Zr": 0.02}, "threshold_shift_V": -1.79, "largest_force_left_eV_per_angstrom": 0.072, "dopants": {"Nb": {"effective_coordination_number": 4.67, "oxygen_bond_angstrom": 1.924, "share_of_its_oxygens_on_Si": 0.11, "share_of_its_oxygens_on_Hf": 0.52}, "Zr": {"effective_coordination_number": 5.25, "oxygen_bond_angstrom": 2.068, "share_of_its_oxygens_on_Si": 0.19, "share_of_its_oxygens_on_Hf": 0.48}}, "Si_O_Si_bridges": 44, "oxygens_on_one_Si": 8, "O_O_bonds": 0}, "structure_from_the_learned_potentials": {"cell_angstrom": [10.5, 10.5, 31.0], "elements": "O O O O Si O Si O O O O O Si O O Si Si Si O Si Si O O O Si O Si O O Si O O O Si O O O O O Si Si O O Si O O O O O Si Si O O O O O O Si Si O Si O O O Si Si O O Si O O Si O O Hf Hf O O O O O O O O O Hf Hf O Hf O Hf Hf Hf Hf O O Hf O Hf O O O O O O O O Hf Hf O Hf Hf Hf O O O Hf O O O O O O Hf O Hf O O O O O O Hf Hf O O O Hf O O O O Hf Hf Nb Zr O Nb O O O O Zr O O O O O O O O O Zr O Nb Nb O O Zr O O O O Zr O Zr Nb O O Nb O O O", "tags": "101100001101111010111001000011101101111100010001011101000000111001010010112112121122211212111222212212111212222211222221211211111212212111122212111111111111111111111111111111111111111", "positions_angstrom": [[2.133, 7.011, 10.16], [8.443, 6.073, 7.81], [5.858, 4.711, 12.47], [3.837, 8.926, 10.257], [9.724, 2.888, 8.291], [2.887, 0.908, 7.996], [4.263, 3.494, 6.963], [10.034, 6.24, 5.8], [1.0, 9.246, 10.005], [2.897, 1.807, 17.93], [4.219, 4.968, 6.296], [8.815, 6.382, 10.294], [4.231, 1.684, 8.947], [4.594, 5.889, 10.472], [10.208, 5.159, 14.492], [7.697, 0.242, 5.821], [9.912, 3.994, 13.385], [8.454, 5.959, 6.176], [6.238, 2.556, 13.884], [1.785, 4.409, 11.794], [5.322, 6.119, 11.887], [3.634, 6.554, 8.158], [2.22, 6.694, 5.994], [8.294, 4.036, 13.178], [1.938, 1.7, 6.909], [7.77, 4.581, 5.586], [6.352, 8.117, 6.08], [4.83, 7.526, 5.936], [7.387, 4.255, 9.444], [5.053, 9.983, 10.568], [8.939, 6.665, 12.829], [3.028, 2.708, 6.207], [8.915, 8.883, 9.042], [8.658, 5.257, 9.163], [8.655, 2.882, 7.104], [8.779, 2.078, 9.421], [4.327, 6.877, 12.942], [2.027, 3.818, 15.756], [4.164, 0.863, 10.319], [6.836, 3.439, 12.696], [7.491, 9.409, 8.464], [9.236, 10.458, 5.377], [0.541, 7.594, 7.895], [2.718, 7.121, 13.134], [6.641, 9.567, 5.348], [3.904, 3.24, 8.556], [10.012, 4.357, 8.926], [6.384, 9.792, 9.634], [6.643, 8.289, 7.663], [3.202, 5.93, 9.654], [7.245, 2.63, 9.756], [2.242, 8.456, 12.295], [7.672, 0.173, 7.455], [8.382, 8.837, 11.671], [0.144, 10.117, 7.662], [0.609, 8.67, 5.493], [5.844, 3.1, 6.792], [0.024, 8.908, 8.743], [0.727, 7.261, 6.294], [7.322, 1.73, 5.269], [8.232, 7.242, 11.521], [0.176, 4.132, 11.952], [2.392, 4.573, 10.282], [1.306, 0.767, 5.737], [0.179, 10.134, 6.032], [2.313, 8.522, 10.657], [0.671, 2.4, 7.71], [7.005, 2.53, 11.37], [3.73, 6.478, 6.561], [7.495, 7.1, 5.534], [5.958, 1.914, 9.032], [7.357, 3.101, 6.175], [7.692, 9.016, 17.189], [2.182, 4.85, 21.615], [7.483, 7.127, 25.303], [0.576, 3.589, 21.361], [7.589, 5.539, 21.133], [8.631, 1.878, 25.731], [9.831, 9.259, 21.404], [8.957, 3.629, 23.918], [9.296, 6.999, 16.11], [2.206, 8.909, 21.714], [3.38, 5.374, 25.729], [0.983, 3.625, 23.725], [0.944, 8.877, 25.684], [2.994, 0.356, 21.719], [0.852, 1.249, 18.449], [8.632, 8.876, 25.731], [3.786, 3.523, 21.592], [6.231, 3.63, 23.719], [3.891, 7.231, 18.368], [2.924, 3.777, 18.08], [0.874, 8.858, 20.06], [7.483, 3.627, 25.305], [3.386, 8.881, 25.728], [6.19, 8.879, 25.672], [4.822, 8.88, 24.198], [10.255, 2.062, 16.866], [10.074, 8.878, 24.209], [3.386, 1.878, 25.727], [0.921, 6.937, 20.664], [3.702, 3.627, 23.91], [6.758, 8.082, 20.598], [5.592, 5.938, 18.886], [5.402, 0.641, 17.106], [3.707, 7.128, 23.918], [2.572, 8.673, 18.813], [4.822, 1.879, 24.198], [7.486, 0.126, 25.304], [0.942, 1.879, 25.686], [10.074, 1.878, 24.21], [2.236, 3.626, 25.308], [9.129, 0.562, 20.943], [2.172, 2.267, 21.674], [8.955, 7.131, 23.913], [6.186, 5.378, 25.675], [2.236, 7.127, 25.309], [6.233, 7.126, 23.717], [0.985, 7.13, 23.724], [4.662, 5.347, 22.131], [3.706, 0.13, 23.911], [10.43, 4.928, 17.329], [2.663, 5.812, 17.54], [2.24, 0.127, 25.31], [5.306, 6.943, 16.668], [5.877, 6.309, 20.839], [3.859, 7.032, 20.388], [9.919, 1.99, 22.053], [4.58, 1.756, 22.113], [0.938, 5.382, 25.676], [4.144, 0.253, 20.002], [8.628, 5.38, 25.728], [4.82, 5.377, 24.2], [5.883, 8.86, 16.314], [6.19, 1.88, 25.672], [4.79, 9.285, 22.006], [10.174, 5.255, 22.184], [9.344, 6.23, 20.678], [9.483, 1.769, 19.38], [8.959, 0.127, 23.919], [0.984, 0.126, 23.729], [6.234, 0.127, 23.718], [2.506, 6.857, 21.881], [10.07, 5.381, 24.204], [5.85, 1.554, 15.497], [1.768, 9.323, 15.574], [10.384, 2.6, 14.1], [9.461, 8.512, 17.418], [1.488, 0.694, 14.594], [5.236, 8.931, 18.51], [6.887, 5.118, 15.438], [2.03, 5.762, 12.636], [8.248, 6.315, 14.626], [4.027, 3.824, 19.67], [10.006, 9.899, 15.783], [7.797, 1.703, 15.921], [1.206, 3.216, 19.155], [4.821, 3.754, 16.92], [2.175, 7.381, 14.637], [0.895, 7.915, 16.79], [3.76, 9.147, 16.243], [1.444, 0.357, 20.206], [9.371, 3.523, 18.184], [7.518, 4.204, 17.946], [9.476, 1.125, 15.194], [2.247, 2.453, 14.496], [7.049, 8.066, 14.585], [10.178, 9.9, 18.613], [3.644, 10.411, 18.022], [1.739, 10.426, 17.172], [5.574, 9.956, 12.082], [5.989, 10.363, 14.774], [2.439, 3.202, 12.726], [7.21, 9.554, 13.117], [9.72, 4.472, 19.928], [0.942, 5.942, 16.093], [6.068, 5.073, 17.129], [7.163, 0.372, 20.695], [3.937, 1.897, 14.975], [5.776, 9.655, 20.484], [9.495, 7.468, 18.979], [6.6, 7.072, 11.656], [8.542, 0.457, 13.698]]}, "structure_after_r2SCAN": {"cell_angstrom": [10.5, 10.5, 31.0], "elements": "O O O O Si O Si O O O O O Si O O Si Si Si O Si Si O O O Si O Si O O Si O O O Si O O O O O Si Si O O Si O O O O O Si Si O O O O O O Si Si O Si O O O Si Si O O Si O O Si O O Hf Hf O O O O O O O O O Hf Hf O Hf O Hf Hf Hf Hf O O Hf O Hf O O O O O O O O Hf Hf O Hf Hf Hf O O O Hf O O O O O O Hf O Hf O O O O O O Hf Hf O O O Hf O O O O Hf Hf Nb Zr O Nb O O O O Zr O O O O O O O O O Zr O Nb Nb O O Zr O O O O Zr O Zr Nb O O Nb O O O", "tags": "101100001101111010111001000011101101111100010001011101000000111001010010112112121122211212111222212212111212222211222221211211111212212111122212111111111111111111111111111111111111111", "positions_angstrom": [[2.163, 7.0, 10.164], [8.443, 6.073, 7.81], [5.873, 4.669, 12.417], [3.832, 8.95, 10.257], [9.724, 2.888, 8.291], [2.887, 0.908, 7.996], [4.263, 3.494, 6.963], [10.034, 6.24, 5.8], [0.996, 9.222, 10.014], [3.048, 1.745, 17.774], [4.219, 4.968, 6.296], [8.875, 6.399, 10.283], [4.245, 1.686, 8.948], [4.673, 5.976, 10.457], [10.311, 5.14, 14.438], [7.697, 0.242, 5.821], [10.002, 3.982, 13.33], [8.454, 5.959, 6.176], [6.377, 2.59, 13.914], [1.904, 4.363, 11.774], [5.414, 6.12, 11.884], [3.634, 6.554, 8.158], [2.22, 6.694, 5.994], [8.388, 4.103, 13.054], [1.938, 1.7, 6.909], [7.77, 4.581, 5.586], [6.352, 8.117, 6.08], [4.83, 7.526, 5.936], [7.408, 4.259, 9.463], [5.062, 9.991, 10.58], [9.176, 6.802, 12.795], [3.028, 2.708, 6.207], [8.915, 8.876, 9.018], [8.672, 5.267, 9.171], [8.655, 2.882, 7.104], [8.792, 2.07, 9.414], [4.439, 6.908, 12.931], [2.17, 3.79, 15.587], [4.181, 0.881, 10.325], [6.912, 3.454, 12.688], [7.491, 9.409, 8.464], [9.236, 10.458, 5.377], [0.541, 7.594, 7.895], [2.826, 7.085, 13.121], [6.641, 9.567, 5.348], [3.904, 3.24, 8.556], [10.012, 4.357, 8.926], [6.376, 9.798, 9.619], [6.643, 8.289, 7.663], [3.263, 5.948, 9.666], [7.265, 2.632, 9.77], [2.284, 8.41, 12.301], [7.672, 0.173, 7.455], [8.399, 8.892, 11.603], [0.144, 10.117, 7.662], [0.609, 8.67, 5.493], [5.844, 3.1, 6.792], [0.024, 8.908, 8.743], [0.727, 7.261, 6.294], [7.322, 1.73, 5.269], [8.349, 7.288, 11.519], [0.29, 4.14, 11.91], [2.5, 4.571, 10.262], [1.306, 0.767, 5.737], [0.179, 10.134, 6.032], [2.321, 8.51, 10.665], [0.671, 2.4, 7.71], [7.052, 2.505, 11.379], [3.73, 6.478, 6.561], [7.495, 7.1, 5.534], [5.971, 1.934, 9.036], [7.357, 3.101, 6.175], [7.84, 8.961, 17.173], [2.442, 4.789, 21.536], [7.784, 7.061, 25.234], [0.829, 3.528, 21.288], [7.796, 5.417, 20.998], [8.932, 1.811, 25.662], [10.083, 9.213, 21.396], [9.258, 3.562, 23.849], [9.398, 6.925, 16.125], [2.457, 8.846, 21.632], [3.681, 5.307, 25.66], [1.284, 3.558, 23.656], [1.245, 8.81, 25.615], [3.22, 0.303, 21.689], [1.022, 1.197, 18.414], [8.933, 8.809, 25.662], [4.047, 3.453, 21.554], [6.532, 3.563, 23.65], [4.075, 7.155, 18.284], [3.156, 3.683, 18.065], [1.091, 8.791, 20.023], [7.784, 3.561, 25.236], [3.687, 8.814, 25.659], [6.491, 8.812, 25.604], [5.123, 8.813, 24.129], [10.397, 1.999, 16.826], [10.375, 8.811, 24.14], [3.686, 1.811, 25.658], [1.139, 6.882, 20.635], [4.003, 3.561, 23.841], [6.961, 7.983, 20.446], [5.765, 5.833, 18.737], [5.549, 0.606, 17.094], [4.008, 7.062, 23.849], [2.751, 8.574, 18.748], [5.123, 1.813, 24.129], [7.787, 0.06, 25.236], [1.242, 1.812, 25.617], [10.375, 1.812, 24.141], [2.537, 3.56, 25.239], [9.357, 0.495, 20.912], [2.428, 2.2, 21.617], [9.256, 7.064, 23.844], [6.487, 5.312, 25.606], [2.537, 7.061, 25.24], [6.534, 7.06, 23.648], [1.286, 7.064, 23.655], [4.95, 5.267, 22.048], [4.007, 0.064, 23.842], [10.662, 4.813, 17.273], [2.879, 5.694, 17.46], [2.542, 0.06, 25.241], [5.47, 6.912, 16.563], [6.096, 6.204, 20.682], [4.083, 6.953, 20.301], [10.193, 1.921, 21.986], [4.836, 1.679, 22.036], [1.239, 5.315, 25.608], [4.355, 0.157, 19.949], [8.929, 5.314, 25.659], [5.12, 5.31, 24.131], [6.032, 8.856, 16.267], [6.491, 1.814, 25.603], [5.062, 9.187, 21.946], [10.415, 5.172, 22.115], [9.557, 6.161, 20.65], [9.683, 1.748, 19.356], [9.26, 0.061, 23.85], [1.285, 0.06, 23.66], [6.534, 0.06, 23.649], [2.743, 6.796, 21.827], [10.371, 5.314, 24.135], [6.033, 1.602, 15.557], [1.884, 9.263, 15.568], [10.447, 2.582, 14.028], [9.605, 8.449, 17.404], [1.47, 0.678, 14.62], [5.393, 8.861, 18.412], [7.001, 5.152, 15.265], [2.202, 5.695, 12.63], [8.416, 6.356, 14.558], [4.286, 3.705, 19.612], [10.146, 9.809, 15.776], [7.956, 1.663, 15.885], [1.453, 3.143, 19.125], [5.08, 3.585, 16.779], [2.308, 7.318, 14.627], [1.038, 7.827, 16.768], [3.902, 9.124, 16.185], [1.686, 0.299, 20.122], [9.528, 3.477, 18.143], [7.737, 4.241, 17.75], [9.696, 1.061, 15.152], [2.397, 2.38, 14.42], [7.205, 8.094, 14.525], [10.324, 9.846, 18.625], [3.789, 10.339, 17.994], [1.871, 10.33, 17.172], [5.592, 9.942, 12.083], [6.143, 10.4, 14.772], [2.55, 3.115, 12.634], [7.283, 9.601, 13.11], [9.979, 4.444, 19.842], [1.124, 5.856, 16.045], [6.231, 5.026, 16.967], [7.396, 0.269, 20.64], [4.055, 1.804, 14.87], [5.995, 9.576, 20.414], [9.675, 7.397, 18.954], [6.739, 7.014, 11.719], [8.695, 0.416, 13.699]]}, "run_times": ["melt and quench of 2 cells with the learned potential PET-MAD, 64 runs (183 atoms): 2,606 to 5,944 s each on 4 vCPUs (AMD EPYC, Intel Xeon).", "r²SCAN relaxation, 127 runs (183 atoms): 111 to 763 s each on 16 vCPUs (AMD EPYC, Intel Xeon).", "HSE06 single point, 4 runs (183 atoms): 611 to 882 s each on 16 vCPUs (AMD EPYC, Intel Xeon)."]}